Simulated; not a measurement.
{"material": "Na(110) on Mo₂C(110) (ζ-Fe₂N structure)", "family": "metal films on conducting carbides and nitrides", "design": {"metal": "Na(110)", "substrate": "Mo2C(110)"}, "interface": "Na(110) on Mo₂C(110) (ζ-Fe₂N structure)", "metal_structure": "bcc", "model": "A clean film on a clean face, at 0 K. It is strained to a common cell with at least six of its atoms to a layer, and never to a smaller one or a multiple of that, even where the two lattices match, so it usually meets the face at many different sites. The work of adhesion is the work to part them, or twice the metal's surface energy if that is less. The contact angle follows from it by the Young–Dupré equation.", "method": "r²SCAN+rVV10 with PAW at 450 eV, in the DFT code. The learned potential PET-MAD searched for the face's reconstruction and the film's placing, and DFT relaxed the lowest that it found, with the ceramic's lower half held and the film's outer layers rigid. There is no dipole correction. Each material's crystal and surface energy, and an insulator's band edges, were calculated once beforehand, and aren't among this design's timed runs.", "check_against_measurements": {"summary": "The work of adhesion was compared with published wetting, mostly read at second hand (Samsonov 1980, Xiao 1996, Nicholas 1998, Frage 2002, and others). Nearly all is of liquid drops, whose works were divided by 0.78, the median ratio of the liquids' measured tensions to the calculated surface energies. Only six pairs on these crystals were scored, too few for a verdict. Changes between Ag, Cu, Co and Ni on TiN were 0.89 J/m² off, against 1.68 for predicting none. The one change of substrate was 2.7 J/m² off, against a single doubtful angle for Co on ZrN, so the least change is supported only for a change of metal. On TiN and TiC, Ag, Cu, Co and Sn came out 0.5 to 1.2 J/m² too high. Pairs that reacted in the laboratory or were disputed were left out, though some are allowed here, such as Co on TiC. The angle was not scored, and the height is unchecked. Those six are all on the rock salt structure. Two that were found later, Cu on Mo₂C and Ag on Ti₂SnC, were missed by 0.1 and 0.2 J/m². The second was calculated to wet fully, so its value is just twice silver's surface energy. The other structures are unchecked, as are films of Sb, Bi and compounds.", "properties": {"work of adhesion": {"bar": "missed, with an error in a change of 1.30 J/m² where at most 0.45 was allowed, on 4 independent changes where 8 were needed", "least_change_taken_as_resolved": "1.5 J/m²"}}}, "known_limit": "The work to part is the strained film's, while the metal's surface energy is the unstrained one. The contact angle, the cap on the work of adhesion and any interface energy therefore mix the two, and may be biased where the strain changes the film's area by over 5%, as it does in this cell. The size of that bias wasn't calculated.", "caution": "Some of these results are doubtful; see the notes after them.", "work_of_adhesion_J_per_m2": 0.53, "work_to_part_J_per_m2": 1.43, "work_to_part_before_sides_relax_J_per_m2": 1.66, "work_to_part_by_PET_MAD_J_per_m2": 1.08, "given_back_as_sides_relax_J_per_m2": {"film": 0.18, "ceramic": 0.06}, "contact_angle_degrees": 0, "metal_surface_energy_J_per_m2": 0.26, "ceramic_surface_energy_mean_of_both_faces_J_per_m2": 3.33, "first_layer_above_highest_ceramic_atom_angstrom": 1.95, "first_layer_to_nearest_ceramic_atom": {"Na–Mo": {"least_angstrom": 3.03, "mean_angstrom": 3.13, "film_atoms": 6, "film_atoms_near_the_least": 6, "near_means_within_angstrom": 0.35}, "Na–C": {"least_angstrom": 2.48, "mean_angstrom": 2.93, "film_atoms": 6, "film_atoms_near_the_least": 4, "near_means_within_angstrom": 0.35}}, "in_the_top_angstrom_of_a_cell_of_the_bare_face": "4 Mo and 2 C", "area_angstrom2": 79.7, "film_principal_strains": [0.0513, 0.0082], "angle_as_laid_between_film_shortest_in_plane_bond_and_face_shortest_repeat_degrees": 20.2, "k_mesh": [3, 3, 1], "crystals": ["Mo₂C is indexed in Pbcn, with a = 4.718 Å, b = 6.040 Å, c = 5.197 Å, as DFT relaxed it. It started from the Materials Project's entry mp-1552, which PET-MAD relaxed first."], "structure_relaxed_by_PET_MAD": {"cell_angstrom": [[-7.664, 0.0, 0.0], [0.0, -10.395, 0.0], [0.0, 0.0, 31.511]], "elements": ["Mo", "Mo", "Mo", "Mo", "Mo", "Mo", "Mo", "Mo", "C", "C", "C", "C", "C", "C", "C", "C", "Mo", "Mo", "Mo", "Mo", "Mo", "Mo", "Mo", "Mo", "Mo", "Mo", "Mo", "Mo", "Mo", "Mo", "Mo", "Mo", "C", "C", "C", "C", "C", "C", "C", "C", "Mo", "Mo", "Mo", "Mo", "Mo", "Mo", "Mo", "Mo", "Mo", "Mo", "Mo", "Mo", "Mo", "Mo", "Mo", "Mo", "C", "C", "C", "C", "C", "C", "C", "C", "Mo", "Mo", "Mo", "Mo", "Mo", "Mo", "Mo", "Mo", "Na", "Na", "Na", "Na", "Na", "Na", "Na", "Na", "Na", "Na", "Na", "Na", "Na", "Na", "Na", "Na", "Na", "Na", "Na", "Na", "Na", "Na", "Na", "Na"], "positions_angstrom": [[-3.366, -2.988, 5.5], [-3.366, -8.186, 5.5], [-7.199, -4.809, 5.5], [-7.199, -10.007, 5.5], [-0.824, -2.085, 6.356], [-0.824, -7.283, 6.356], [-4.656, -0.514, 6.356], [-4.656, -5.712, 6.356], [-2.696, -1.188, 5.951], [-2.696, -6.386, 5.951], [-6.528, -1.41, 5.952], [-6.528, -6.607, 5.952], [-0.053, -3.892, 7.166], [-0.053, -9.089, 7.166], [-3.885, -3.905, 7.166], [-3.885, -9.102, 7.166], [-1.97, -4.823, 7.127], [-1.97, -10.02, 7.127], [-5.802, -2.974, 7.127], [-5.802, -8.171, 7.127], [-6.932, -0.432, 8.102], [-6.932, -5.63, 8.102], [-3.101, -2.167, 8.102], [-3.101, -7.365, 8.102], [-0.57, -2.992, 8.992], [-0.57, -8.189, 8.992], [-4.404, -4.805, 8.992], [-4.404, -10.002, 8.992], [-5.556, -2.185, 9.909], [-5.556, -7.382, 9.909], [-1.724, -0.414, 9.909], [-1.724, -5.612, 9.909], [-7.485, -1.299, 9.95], [-7.485, -6.497, 9.95], [-3.652, -1.299, 9.95], [-3.652, -6.497, 9.95], [-4.826, -3.901, 10.849], [-4.813, -9.102, 10.855], [-0.993, -3.896, 10.85], [-0.98, -9.088, 10.856], [-6.752, -4.798, 10.919], [-6.74, -9.984, 10.882], [-2.918, -3.002, 10.914], [-2.906, -8.208, 10.878], [-4.073, -0.403, 11.823], [-4.063, -5.582, 11.812], [-0.23, -2.214, 11.813], [-0.246, -7.39, 11.826], [-5.321, -3.021, 12.714], [-5.305, -8.209, 12.703], [-1.489, -4.773, 12.718], [-1.477, -9.977, 12.706], [-6.439, -0.322, 13.662], [-6.49, -5.57, 13.697], [-2.654, -2.224, 13.699], [-2.61, -7.471, 13.664], [-4.558, -1.308, 13.711], [-4.565, -6.467, 13.636], [-0.731, -1.323, 13.633], [-0.731, -6.483, 13.719], [-1.928, -3.803, 14.809], [-1.799, -9.062, 14.755], [-5.771, -3.992, 14.804], [-5.626, -9.116, 14.742], [-7.65, -3.092, 14.488], [-7.533, -8.248, 14.507], [-3.819, -4.692, 14.491], [-3.701, -9.94, 14.512], [-0.897, -0.349, 15.346], [-1.473, -5.622, 15.389], [-5.272, -2.18, 15.379], [-4.738, -7.43, 15.352], [-6.04, -9.716, 17.134], [-9.909, -8.503, 17.168], [-10.347, -12.649, 16.872], [-6.54, -15.907, 16.888], [-7.366, -12.938, 17.742], [-11.213, -15.585, 17.751], [-4.785, -7.492, 19.903], [-8.425, -6.72, 19.723], [-8.058, -10.449, 20.026], [-5.889, -14.305, 20.407], [-11.811, -11.097, 19.76], [-9.785, -13.992, 20.414], [-6.298, -8.806, 23.034], [-10.13, -8.806, 23.034], [-8.853, -12.272, 23.034], [-7.575, -15.736, 23.034], [-5.02, -12.272, 23.034], [-11.407, -15.736, 23.034], [-5.02, -7.074, 26.011], [-8.853, -7.074, 26.011], [-7.575, -10.539, 26.011], [-6.298, -14.004, 26.011], [-11.407, -10.539, 26.011], [-10.13, -14.004, 26.011]]}, "structure_relaxed_by_DFT": {"cell_angstrom": [[-7.664, 0.0, 0.0], [0.0, -10.395, 0.0], [0.0, 0.0, 31.511]], "elements": ["Mo", "Mo", "Mo", "Mo", "Mo", "Mo", "Mo", "Mo", "C", "C", "C", "C", "C", "C", "C", "C", "Mo", "Mo", "Mo", "Mo", "Mo", "Mo", "Mo", "Mo", "Mo", "Mo", "Mo", "Mo", "Mo", "Mo", "Mo", "Mo", "C", "C", "C", "C", "C", "C", "C", "C", "Mo", "Mo", "Mo", "Mo", "Mo", "Mo", "Mo", "Mo", "Mo", "Mo", "Mo", "Mo", "Mo", "Mo", "Mo", "Mo", "C", "C", "C", "C", "C", "C", "C", "C", "Mo", "Mo", "Mo", "Mo", "Mo", "Mo", "Mo", "Mo", "Na", "Na", "Na", "Na", "Na", "Na", "Na", "Na", "Na", "Na", "Na", "Na", "Na", "Na", "Na", "Na", "Na", "Na", "Na", "Na", "Na", "Na", "Na", "Na"], "positions_angstrom": [[-3.366, -2.988, 5.5], [-3.366, -8.186, 5.5], [-7.199, -4.809, 5.5], [-7.199, -10.007, 5.5], [-0.824, -2.085, 6.356], [-0.824, -7.283, 6.356], [-4.656, -0.514, 6.356], [-4.656, -5.712, 6.356], [-2.696, -1.188, 5.951], [-2.696, -6.386, 5.951], [-6.528, -1.41, 5.952], [-6.528, -6.607, 5.952], [-0.053, -3.892, 7.166], [-0.053, -9.089, 7.166], [-3.885, -3.905, 7.166], [-3.885, -9.102, 7.166], [-1.97, -4.823, 7.127], [-1.97, -10.02, 7.127], [-5.802, -2.974, 7.127], [-5.802, -8.171, 7.127], [-6.932, -0.432, 8.102], [-6.932, -5.63, 8.102], [-3.101, -2.167, 8.102], [-3.101, -7.365, 8.102], [-0.57, -2.992, 8.992], [-0.57, -8.189, 8.992], [-4.404, -4.805, 8.992], [-4.404, -10.002, 8.992], [-5.556, -2.185, 9.909], [-5.556, -7.382, 9.909], [-1.724, -0.414, 9.909], [-1.724, -5.612, 9.909], [-7.485, -1.299, 9.95], [-7.485, -6.497, 9.95], [-3.652, -1.299, 9.95], [-3.652, -6.497, 9.95], [-4.809, -3.905, 10.87], [-4.81, -9.106, 10.873], [-0.976, -3.891, 10.869], [-0.977, -9.086, 10.872], [-6.743, -4.776, 10.872], [-6.742, -9.971, 10.866], [-2.912, -3.02, 10.872], [-2.91, -8.221, 10.866], [-4.061, -0.407, 11.816], [-4.062, -5.601, 11.814], [-0.228, -2.196, 11.814], [-0.228, -7.391, 11.814], [-5.387, -3.017, 12.702], [-5.372, -8.215, 12.696], [-1.552, -4.782, 12.699], [-1.539, -9.978, 12.694], [-6.503, -0.354, 13.661], [-6.518, -5.571, 13.678], [-2.684, -2.227, 13.672], [-2.671, -7.445, 13.659], [-4.594, -1.289, 13.654], [-4.593, -6.478, 13.636], [-0.76, -1.321, 13.636], [-0.762, -6.511, 13.65], [-1.965, -3.843, 14.774], [-1.923, -9.047, 14.765], [-5.797, -3.96, 14.788], [-5.754, -9.144, 14.766], [-7.681, -3.115, 14.512], [-7.649, -8.28, 14.516], [-3.851, -4.685, 14.508], [-3.817, -9.913, 14.518], [-1.148, -0.388, 15.329], [-1.321, -5.616, 15.341], [-5.153, -2.184, 15.345], [-4.977, -7.408, 15.331], [-6.202, -9.628, 17.16], [-10.014, -8.535, 17.165], [-10.267, -13.028, 16.945], [-6.477, -15.592, 16.984], [-7.279, -12.662, 17.766], [-11.127, -15.863, 17.748], [-4.69, -7.551, 20.07], [-8.273, -6.847, 19.672], [-7.986, -10.416, 20.19], [-5.751, -14.278, 20.307], [-11.625, -11.093, 19.529], [-9.626, -14.085, 20.327], [-6.269, -8.805, 22.977], [-10.102, -8.805, 22.977], [-8.824, -12.27, 22.977], [-7.547, -15.735, 22.977], [-4.992, -12.27, 22.977], [-11.379, -15.735, 22.977], [-4.992, -7.073, 25.953], [-8.824, -7.073, 25.953], [-7.547, -10.538, 25.953], [-6.269, -14.003, 25.953], [-11.379, -10.538, 25.953], [-10.102, -14.003, 25.953]]}, "work_of_adhesion_is_capped": "The calculated work to part is larger than the metal's own work of cohesion, so the work of adhesion is the latter. The work to part is the interface's, and a margin of under about 0.1 J/m² doesn't settle which would break first.", "notes_on_the_results": {"warnings": ["The first layer's atoms have moved sideways against one another by 1.2 Å in rms, so that layer has turned or rearranged under the rest of the film, and the results are for that structure. In PET-MAD this placing takes 1.08 J/m² to part, against a median of 1.08 for all 16."]}, "run_times": ["search of a film's placings with PET-MAD (96 atoms): 54 s on 16 vCPUs (AMD EPYC).", "r²SCAN+rVV10 relaxation of a slab, 5 runs (24 to 96 atoms): 17 to 732 s each on 16 vCPUs (AMD EPYC, Intel Xeon)."]}